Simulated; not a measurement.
{"fragment": "CH3CH2OH", "formula": "C2H6O", "covered_by": "I*, 6 in the cell, or 5.3 a nm²", "face": "Mo(110)", "about": "Part of a network of reactions for the thermal atomic layer deposition of Mo on itself. The slab was cut from the crystal at rev-vdW-DF2's lattice (a = 3.149 Å), and is 6.7 Å thick, with its lowest 50% of atoms held. In rev-vdW-DF2's tests of this slab with Cl, CO and an adatom, a finer k-mesh than the energies' moved an energy of adsorption by up to 0.03 eV (1.5%), a wider cell (where the site was the same) by 0.02 eV (0.8%), and more held layers by 0.02 eV (0.9%), where the percentages are of those energies' mean size. ", "method": "Plane-wave PAW DFT in our DFT code. rev-vdW-DF2 made the structures and vibrations, from starts that learned potentials proposed, and r²SCAN+rVV10, optB88-vdW and RPBE are single points on those structures. optB88-vdW is close kin to rev-vdW-DF2, so their agreement shows little. RPBE has no dispersion, so it binds large fragments too weakly, to the slab and to each other. A star marks what is adsorbed. Energies are electronic, with no zero-point energy unless they say so. PET-MAD ran with D3 dispersion. The slab is Mo64, with its lowest 32 atoms held, in a cell of 1.12 nm² by 25 Å, with a dipole correction. Its k-mesh is 2×2 shifted for structures and 3×3 for energies, which are extrapolated from a Gaussian smearing of 0.2 eV. Each energy had a search for lower electronic states. rev-vdW-DF2's also tested for a magnet, and the other methods have spin only where it found one. In a bond or a structure the slab's atoms are marked (s) and the layer's (l), and z is from the slab's highest atom under the layer alone. Atoms count as bonded within 1.22 times the sum of their covalent radii plus 0.1 Å, and hollows of different stacking aren't told apart. Wavenumbers are with the slab held still, so by the reduced mass the stretch of a bond to one of its atoms is too low, by up to about half where that atom is much the lighter. The layer is held still too, so the stretch of a heavy atom's bond to one of its light atoms can be several times too low. The layer's copies are spectators, and whatever the equation names is added to them. Every structure has that same count, which stay whole on the slab but are arranged anew, and its energy is taken against the layer alone, as its own search arranged it, which needn't be the lowest way. What is added can squeeze the spectators into the rest of a small cell, which can cost more than on a wide face at this coverage. Only a metal atom that is added, bare or in a complex, may bond to spectators, and not if one of its ligands is their like. Any other bond to one counts as another species, and so as another step. Whether such a layer would form, or last at a process's temperature, isn't tested here.", "the_layer_alone_in_rev-vdW-DF2": {"copies_by_their_bonds": {"I to 3 Mo": 6}}, "known_errors": ["Against 9 binding energies of H, O and small molecules on Ru, Rh and Ir, derived from measurements, the mean absolute error was 0.33 eV (29% of the mean size) in rev-vdW-DF2, 0.49 (43%) in r²SCAN+rVV10, 0.33 (29%) in optB88-vdW and 0.29 (25%) in RPBE. In rev-vdW-DF2, all of them were too strong. RPBE's error is mostly that of NH₃ and two alkanes, which it binds too weakly or not at all. In rev-vdW-DF2, 7 differences between them of over 0.2 eV (0.61 on average) were 25% off, and 100% had the right sign. So rev-vdW-DF2 missed our pass mark (0.2 eV and 25%, with differences under 50% off and 85% right in sign). Trends between faces are barely tested. No measured case had a halogen, a precursor or a large ligand, or was on Mo or a compound.", "That check is of clean faces. Among spectators only two values were checked, water's binding among O on Ru and CO's barrier to burning among O on Rh (with 0.44 of a layer, against the measured 0.5), and the mean absolute error was 0.18 eV (20% of the mean size) in rev-vdW-DF2, 0.33 (37%) in r²SCAN+rVV10, 0.18 (21%) in optB88-vdW and 0.27 (30%) in RPBE. These are too few for a pass.", "A lower arrangement may exist. A fragment that is no step's reactant has seldom had such a start.", "Of 161 random states and tops on covered faces, a search twice as long from another seed found one lower by over 0.1 eV for 29 (18%), by 1.12 eV at most, and only a higher one for 25. It found one for 1 of the 2 that had none.", "In 14 random cases with no spin in the narrower cells, VASP's r²SCAN+rVV10 gave the saddles' heights over their two ends within 0.008 eV of this program's on average (1.0% of their mean size), and 0.04 eV at worst."], "search": "The learned potential PET-MAD relaxed 72 starts, and then 32 changes to the lowest. Another learned potential relaxed the lowest again. DFT relaxed 3 of the proposed structures.", "reaction": "CH3CH2OH(g) → CH3CH2OH*", "its_energy_eV": {"covered": {"rev-vdW-DF2": -0.8, "r²SCAN+rVV10": -0.97, "optB88-vdW": -0.85, "RPBE": 0.12, "range": "1.09 eV, 159% of their mean size (0.17 eV without RPBE)", "signs": "differ, but only by RPBE's"}, "clean": {"rev-vdW-DF2": -0.92, "r²SCAN+rVV10": -1.08, "optB88-vdW": -0.96, "RPBE": -0.14}}, "rise_from_the_clean_face_eV": {"rev-vdW-DF2": 0.12, "r²SCAN+rVV10": 0.1, "optB88-vdW": 0.11, "RPBE": 0.26, "range": "0.16 eV, 108% of their mean size (0.02 eV without RPBE)", "signs": "agree"}, "in_rev-vdW-DF2": {"bonded": "O to 1 Mo", "bonded_on_the_clean_face": "O to 2 Mo", "bonds_to_the_slab_Å": {"O8–Mo(s)": [2.23]}, "own_bonds_Å": {"C1–H2": 1.1, "C1–H3": 1.1, "C1–H4": 1.1, "C1–C5": 1.51, "C5–H6": 1.1, "C5–H7": 1.1, "C5–O8": 1.45, "O8–H9": 0.98}, "bader_charge_e": -0.02, "bader_charges_e": {"C1": 0.02, "H2": -0.0, "H3": 0.01, "H4": 0.01, "C5": 0.44, "H6": 0.01, "H7": 0.04, "O8": -1.12, "H9": 0.56}, "work_function_eV": {"the_layer_alone": 4.17, "with_it": 3.72}, "wavenumbers_cm-1": "63 69 107 121 156 181 265 381 456 789 852 996 1037 1093 1221 1293 1340 1363 1435 1436 1452 2937 2942 2997 3016 3024 3467", "to_the_nearest_spectators_Å": ["H6–I(l) 3.11", "H9–I(l) 3.27", "H7–I(l) 3.33"], "structure_Å": "C1 0.00 0.00 4.62; H2 -0.16 -1.07 4.84; H3 -0.98 0.48 4.46; H4 0.47 0.46 5.50; C5 0.89 0.17 3.41; H6 1.88 -0.30 3.55; H7 1.05 1.23 3.16; O8 0.27 -0.40 2.23; H9 0.09 -1.36 2.37; Mo(s) 0.49 -0.18 0.02; I(l) 4.41 0.92 2.22; I(l) 2.68 -3.35 2.27; I(l) 2.36 4.18 2.34"}, "run_times": ["a search for a fragment's layers with the learned potential PET-MAD (74 atoms): 528 s on 16 vCPUs (AMD EPYC).", "anneals by molecular dynamics, and relaxations with a learned potential, and not DFT (70 atoms): 91 s on one shared H100.", "relaxations with a learned potential, and not DFT, 2 runs (70 to 79 atoms): 1 to 2 s each on one shared H100.", "rev-vdW-DF2 relaxation of a slab in our DFT code, 8 runs (70 to 79 atoms): 46 to 202 s each on 16 vCPUs (AMD EPYC, Intel Xeon).", "rev-vdW-DF2 single point on a slab in our DFT code, with a search for lower electronic states, 4 runs (70 to 79 atoms): 30 to 420 s each on 16 vCPUs (AMD EPYC).", "a search for a fragment's poses with the learned potential PET-MAD (73 atoms): 307 s on 16 vCPUs (AMD EPYC).", "a search for a fragment's poses among spectators with the learned potential PET-MAD (79 atoms): 297 s on 16 vCPUs (Intel Xeon).", "r²SCAN+rVV10 single point on a slab in our DFT code, with a search for lower electronic states, 2 runs (70 to 79 atoms): 316 to 544 s each on 16 vCPUs (AMD EPYC, Intel Xeon).", "optB88-vdW single point on a slab in our DFT code, with a search for lower electronic states, 2 runs (70 to 79 atoms): 79 to 159 s each on 16 vCPUs (Intel Xeon).", "RPBE single point on a slab in our DFT code, with a search for lower electronic states, 2 runs (70 to 79 atoms): 58 to 73 s each on 16 vCPUs (AMD EPYC, Intel Xeon).", "rev-vdW-DF2 force constants of an adsorbate by finite differences in our DFT code, 2 runs (79 atoms): 470 to 1,029 s each on 16 vCPUs (AMD EPYC, Intel Xeon)."]}